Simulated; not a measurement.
{"material": "amorphous Ta₇₅Ba₁₇Hf₈ oxide", "family": "optical oxide films and glasses", "design": {"base": "Ta", "second": "Hf", "second_percent": 8, "third": "Ba", "third_percent": 17, "fourth": null, "fourth_percent": 0}, "nominal_atomic_percent": {"Ba": 5.3, "Hf": 2.5, "O": 68.8, "Ta": 23.4}, "method": "One cell of this glass, which learned potentials quenched from the melt and DFT then relaxed. One cell's values scatter about the glass's. Springs kept the hot anions from pairing. So fast a quench leaves more disorder than a real glass has, and the composition may really crystallise or unmix. VASP then calculated the cells in r²SCAN+rVV10 at one k-point, without spin. A cell counts as relaxed if no force is over 0.15 eV/Å. A learned potential proposes how the ions follow a strain or a field, and directions in which it slides are pinned. That can leave one cell's modulus a fifth too high. The moduli are Voigt's averages, an upper bound. Neighbours are counted within 1.32 times the cation's usual distance to its three nearest anions, and their means are over the cations. The mean bond length averages each kind of bond's median. The formation energy is from the elements' crystals and molecules, whose runs had their own cutoff and k-meshes, with no correction. The electrons' responses are plain r²SCAN's. The spectrum is of independent electrons on a finer mesh, with the empty bands raised by HSE06's shift. Tauc's line is fitted where α is 30,000 to 200,000 per cm, and no gap is given where it ends well below the cells' lowest transitions. The index is at 633 nm, from ε∞ in a finite field, with that spectrum's dispersion.", "check_against_measurements": {"summary": "Against measurements on dense films and bulk glasses of oxides and oxynitrides, this method's mean error, and its root-mean-square error in a change, were: density 1% low and 5% (45 cases); Young's modulus 18% low and 21% (29 cases); index 1% high and 3% (34 cases); dielectric constant κ 3% low and 37% (76 cases); Tauc gap 13% low and 23% (31 cases, and 1 with no value). Over amorphous materials of all sorts, they were 1% high and 2% for 50 bond lengths, and 1% high and 13% for 53 coordination numbers. No formation energy or thermal conductivity was compared.", "properties": {"density": {"bar": "met", "least_change_taken_as_resolved": "12%"}, "Young's modulus": {"bar": "missed, with an error in a change of 21% (23% among films), against a bar of 11% and 64% for predicting no change", "least_change_taken_as_resolved": "26%"}, "refractive index": {"bar": "missed, with an error in a change of 4.1% among films, against a bar of 3.5% and 19% for predicting no change", "least_change_taken_as_resolved": "7%"}, "dielectric constant κ": {"bar": "missed, with an error in a change of 37% (45% among films), against a bar of 15% and 90% for predicting no change", "least_change_taken_as_resolved": "57%"}, "Tauc gap": {"bar": "missed, with an error in a change of 23%, against a bar of 9% and 39% for predicting no change", "least_change_taken_as_resolved": "26%"}, "mean bond length": {"bar": "missed, with an error in a change of 2.7% among films, against a bar of 2% and 22% for predicting no change", "least_change_taken_as_resolved": "4%"}, "mean coordination number": {"bar": "missed, with an error in a change of 13% (15% among films), against a bar of 10% and 69% for predicting no change", "least_change_taken_as_resolved": "17%"}}}, "atoms_in_the_cell": {"Ba": 6, "Hf": 2, "O": 70, "Ta": 24}, "density_g_per_cm3": 7.557, "youngs_modulus_gpa": 69.773, "mean_coordination": 6.188, "mean_bond_length_angstrom": 2.194, "formation_energy_ev_per_atom": -3.19, "bulk_modulus_gpa": 64.891, "shear_modulus_gpa": 26.413, "failures": [], "structure_from_the_learned_potential": {"cubic_cell_side_angstrom": 11.366, "positions_angstrom": {"Ba": [[1.787, 10.649, 2.566], [9.062, 10.856, 0.521], [4.568, 6.918, 0.049], [4.643, 5.112, 6.553], [1.358, 8.743, 6.412], [10.928, 3.274, 2.396]], "Hf": [[11.016, 7.504, 2.492], [9.506, 6.113, 5.562]], "O": [[9.26, 7.842, 6.58], [9.031, 3.231, 8.94], [2.824, 10.92, 10.365], [10.694, 6.523, 10.472], [6.867, 5.638, 10.989], [5.438, 10.061, 3.535], [4.998, 2.318, 7.363], [9.157, 8.461, 10.27], [1.534, 6.145, 8.337], [5.38, 0.53, 9.075], [3.061, 0.791, 5.732], [4.697, 6.99, 8.639], [10.974, 1.452, 9.057], [1.126, 1.732, 3.813], [9.361, 6.972, 3.792], [8.514, 6.269, 8.976], [4.08, 3.73, 9.558], [1.554, 2.072, 10.6], [10.039, 1.898, 0.248], [7.176, 2.526, 4.945], [2.77, 2.81, 1.644], [0.18, 4.241, 0.037], [8.988, 4.459, 11.221], [7.141, 8.752, 8.278], [9.245, 4.395, 4.277], [5.624, 4.39, 3.954], [6.508, 7.657, 3.832], [5.852, 0.101, 6.16], [4.13, 7.688, 2.683], [7.873, 2.951, 2.15], [0.268, 2.022, 6.42], [5.292, 3.907, 1.129], [8.812, 1.225, 6.531], [8.304, 10.346, 5.172], [10.02, 4.662, 7.036], [2.767, 1.18, 8.337], [7.346, 7.756, 0.768], [0.329, 4.144, 8.999], [3.197, 3.352, 4.421], [0.299, 10.427, 10.417], [3.124, 6.841, 4.935], [3.954, 10.02, 7.675], [1.944, 3.978, 6.431], [10.328, 0.081, 2.858], [2.615, 4.998, 11.057], [9.527, 6.621, 1.335], [3.077, 9.517, 4.586], [0.794, 10.945, 7.819], [6.502, 4.049, 8.407], [6.431, 11.311, 0.584], [11.027, 8.417, 8.549], [10.962, 8.817, 0.924], [4.112, 10.783, 1.312], [7.33, 0.496, 3.35], [0.679, 5.828, 3.101], [7.395, 5.435, 2.336], [10.829, 10.87, 5.625], [9.394, 10.52, 8.078], [1.658, 7.974, 2.22], [8.801, 9.138, 2.675], [5.085, 9.326, 10.081], [0.173, 6.291, 5.905], [4.405, 1.727, 10.96], [5.177, 8.148, 6.196], [11.268, 8.892, 3.968], [4.896, 1.704, 2.858], [1.624, 7.516, 10.597], [6.871, 2.682, 10.618], [3.385, 5.215, 2.316], [7.687, 5.369, 6.297]], "Ta": [[7.408, 0.643, 5.332], [9.827, 10.147, 4.008], [0.019, 8.52, 10.459], [10.395, 3.067, 10.278], [7.536, 3.926, 3.726], [8.626, 6.606, 11.03], [1.895, 2.213, 5.358], [5.463, 2.551, 9.251], [8.218, 4.698, 8.024], [1.014, 5.605, 10.231], [7.151, 3.986, 0.574], [4.256, 3.564, 2.864], [9.086, 8.719, 8.223], [4.598, 8.517, 4.334], [4.217, 0.522, 7.268], [2.49, 6.581, 3.189], [10.535, 0.595, 7.125], [7.812, 7.375, 2.602], [5.273, 8.598, 8.067], [5.742, 0.115, 2.362], [0.595, 4.972, 7.2], [4.655, 10.986, 10.83], [3.014, 3.043, 11.191], [1.33, 0.421, 9.426]]}}, "structure_relaxed_by_dft": {"cubic_cell_side_angstrom": 11.344, "positions_angstrom": {"Ba": [[1.779, 10.652, 2.548], [9.038, 10.845, 0.511], [4.545, 6.89, 0.061], [4.647, 5.063, 6.551], [1.334, 8.72, 6.408], [10.915, 3.249, 2.415]], "Hf": [[10.987, 7.5, 2.485], [9.52, 6.086, 5.537]], "O": [[9.265, 7.821, 6.548], [8.998, 3.231, 8.925], [2.826, 10.902, 10.345], [10.663, 6.511, 10.441], [6.84, 5.632, 10.961], [5.424, 10.062, 3.575], [4.981, 2.303, 7.346], [9.148, 8.454, 10.235], [1.504, 6.11, 8.306], [5.38, 0.502, 9.057], [3.054, 0.75, 5.718], [4.687, 6.946, 8.633], [10.941, 1.454, 9.043], [1.116, 1.724, 3.841], [9.339, 6.952, 3.772], [8.483, 6.27, 8.939], [4.071, 3.72, 9.541], [1.56, 2.066, 10.604], [10.025, 1.888, 0.258], [7.151, 2.511, 4.903], [2.772, 2.775, 1.665], [0.159, 4.245, 0.046], [8.96, 4.471, 11.206], [7.127, 8.733, 8.258], [9.265, 4.376, 4.255], [5.605, 4.408, 3.946], [6.481, 7.647, 3.806], [5.841, 0.078, 6.175], [4.102, 7.672, 2.683], [7.83, 2.955, 2.156], [0.242, 2.137, 6.445], [5.24, 3.899, 1.081], [8.778, 1.256, 6.519], [8.297, 10.312, 5.197], [9.996, 4.654, 7.034], [2.762, 1.204, 8.321], [7.327, 7.763, 0.746], [0.331, 4.102, 8.991], [3.203, 3.311, 4.416], [0.298, 10.415, 10.384], [3.121, 6.804, 4.945], [3.915, 9.973, 7.676], [2.043, 3.955, 6.45], [10.331, 0.104, 2.821], [2.599, 4.98, 11.043], [9.496, 6.632, 1.324], [3.055, 9.49, 4.583], [0.788, 10.964, 7.78], [6.485, 4.036, 8.386], [6.428, 11.272, 0.572], [11.013, 8.411, 8.521], [10.931, 8.819, 0.925], [4.117, 10.779, 1.331], [7.373, 0.462, 3.332], [0.67, 5.817, 3.077], [7.372, 5.43, 2.321], [10.816, 10.928, 5.589], [9.379, 10.521, 8.038], [1.638, 7.983, 2.238], [8.779, 9.138, 2.678], [5.069, 9.285, 10.061], [0.202, 6.21, 5.861], [4.407, 1.708, 10.918], [5.173, 8.129, 6.196], [11.217, 8.878, 3.985], [4.957, 1.726, 2.857], [1.613, 7.5, 10.577], [6.874, 2.667, 10.605], [3.366, 5.202, 2.308], [7.671, 5.324, 6.227]], "Ta": [[7.391, 0.633, 5.326], [9.813, 10.169, 4.004], [0.009, 8.513, 10.437], [10.359, 3.074, 10.27], [7.521, 3.95, 3.737], [8.596, 6.596, 10.988], [1.907, 2.199, 5.381], [5.459, 2.534, 9.23], [8.197, 4.688, 7.982], [1.005, 5.593, 10.202], [7.123, 3.979, 0.581], [4.246, 3.555, 2.857], [9.07, 8.715, 8.185], [4.59, 8.5, 4.344], [4.208, 0.49, 7.258], [2.48, 6.573, 3.197], [10.514, 0.649, 7.126], [7.801, 7.383, 2.582], [5.254, 8.566, 8.079], [5.755, 0.108, 2.364], [0.613, 4.885, 7.176], [4.659, 10.959, 10.817], [3.033, 3.044, 11.185], [1.335, 0.437, 9.412]]}}, "run_times": ["melt and quench on the learned potential PET-MAD-S 1.6 (with VASP's single points, to correct its pressure), 6 runs (102 to 103 atoms): 7,600 to 17,518 s each on 4 vCPUs (AMD EPYC).", "r²SCAN+rVV10 relaxation in VASP, 6 runs (102 to 103 atoms): 505 to 1,487 s each on 16 vCPUs (Intel Xeon).", "r²SCAN response to a field in VASP, 4 runs (102 to 103 atoms): 2,465 to 3,324 s each on 16 vCPUs (AMD EPYC, Intel Xeon).", "r²SCAN+rVV10 force constants in VASP, 4 runs (102 to 103 atoms): 649 to 1,042 s each on 16 vCPUs (AMD EPYC, Intel Xeon).", "r²SCAN+rVV10 elastic constants in VASP, 6 runs (102 to 103 atoms): 1,396 to 2,031 s each on 16 vCPUs (AMD EPYC, Intel Xeon).", "HSE06 levels in VASP, 4 runs (102 to 103 atoms): 281 to 562 s each on 16 vCPUs (AMD EPYC, Intel Xeon).", "r²SCAN optical spectrum in VASP, 4 runs (102 to 103 atoms): 782 to 1,132 s each on 16 vCPUs (AMD EPYC, Intel Xeon)."]}